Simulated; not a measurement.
{"formula": "PbZnIn2Br6", "space_group": "R-3", "property": "orbital make-up of the electronic states", "method": {"name": "r²SCAN+rVV10, with Löwdin's projections of the states", "program": "our DFT code", "known_error": "In our tests on 61 crystals, our DFT code and VASP agreed within 0.05 eV on a centre and 1 point on a share nine times in ten, but another choice of orbitals often changes a share by 10 to 60% of itself, and typically moves a centre by 0.1 eV, or by 0.3 for an early metal's d and 0.7 for a metal's p."}, "notes": ["Our DFT code projects the states on free atoms' orbitals, made orthogonal by Löwdin's method, and our own script averages over energy, so counts and shares are approximate.", "A shell's centre is the mean energy of the middle 80% of its filled states, over all its element's atoms, and its marks are the means around their 10% and 90% points. Its count includes its share of the bonds, so a formally empty shell has one too.", "In our tests against measurement (in arXiv:1505.05245 and arXiv:2007.11150), r²SCAN put the d states of Zn and Cd 1.6 to 3.2 eV too high.", "Energies are from the valence-band top, and states are counted down to −17 eV. A shell may have gaps between its marks, so its centre is a mean and needn't be a level. Weight in a distant band can pull a mark far out, and the centre too.", "The shares of the highest filled and the lowest empty state are means over any states that are degenerate with them. Those within 0.3 eV can differ, since a flatter band nearby can outweigh that state.", "These states are calculated without spin–orbit coupling, which would split Br 4p, In 5p and Pb 6p.", "The remaining notes are on the crystal's structure and ground state.", "Without spin–orbit coupling, the gap in r²SCAN+rVV10 of a halide of Tl or Pb is typically about 10% too narrow.", "With spin–orbit coupling a gap in r²SCAN+rVV10 is usually too narrow, so it needn't be nearer the real one than the gap without."], "caution": "Some of these results are doubtful; see the notes after them.", "structure": {"cell": {"a": 7.889, "c": 17.764}, "sites": [["Pb", "3a", 0, 0, 0], ["Zn", "3b", 0, 0, 0.5], ["In", "6c", 0, 0, 0.2719], ["Br", "18f", 0.0367, 0.4354, 0.2508]], "relaxed_in": "r²SCAN+rVV10", "starting_structure": "a calculated one from the Alexandria database"}, "values": {"filled_shells": {"Pb 6s": {"electrons_per_atom": 2.0, "centre_eV": -6.99, "lower_mark_eV": -8.5, "upper_mark_eV": -1.3}, "Pb 6p": {"electrons_per_atom": 1.4, "centre_eV": null, "lower_mark_eV": null, "upper_mark_eV": -1.8}, "Zn 3d": {"electrons_per_atom": 10.0, "centre_eV": -6.4, "lower_mark_eV": -6.5, "upper_mark_eV": -6.1}, "In 5s": {"electrons_per_atom": 2.0, "centre_eV": -2.11, "lower_mark_eV": -4.1, "upper_mark_eV": -0.2}, "In 5p": {"electrons_per_atom": 0.8, "centre_eV": null, "lower_mark_eV": null, "upper_mark_eV": -1.3}, "Br 4p": {"electrons_per_atom": 5.5, "centre_eV": -2.2, "lower_mark_eV": -4.2, "upper_mark_eV": -0.8}}, "shares_within_0.3_eV_of_the_valence_band_top_percent": {"Br 4p": 54, "In 5s": 42, "In 5p": 2, "Pb 6s": 1, "the rest": 1}, "shares_within_0.3_eV_of_the_conduction_band_bottom_percent": {"Pb 6p": 38, "Br 4p": 13, "In 5p": 3, "the rest": 45}, "shares_of_the_highest_filled_state_percent": {"Br 4p": 55, "In 5s": 44, "In 5p": 1, "the rest": 1}, "shares_of_the_lowest_empty_state_percent": {"Pb 6p": 39, "Br 4p": 12, "In 5p": 2, "the rest": 47}}, "ground_state": {"method": "r²SCAN+rVV10", "program": "our DFT code", "energy_above_hull_meV_per_atom": 78, "magnetic_order": "none"}, "notes_on_the_results": {"notes": ["Part of Pb 6p lies far down, among the s bands, which pull its lower mark down to −14.5 eV, and can pull its centre too, which comes out at −4.52 eV, so neither is given as a value.", "Part of In 5p lies far down, among the s bands, which pull its lower mark down to −14.6 eV, and can pull its centre too, which comes out at −4.24 eV, so neither is given as a value.", "The rest of the states lies in shells that aren't named, such as most elements' outer s, or in no orbital, as between the atoms. At the conduction-band bottom it is so large that the named shells are a poor description. Most metals' empty p shells aren't projected on, so their neighbours' counts and shares take in part of that weight.", "The remaining notes are on the crystal's structure and ground state.", "The crystal's relaxation moved far from the starting structure.", "The crystal's relaxation began in space group R3 with 10 atoms in the primitive cell, and ended within 0.03 Å of the higher symmetry of space group R-3."]}, "run_times": {"this_property": ["Our DFT code, r²SCAN+rVV10 single point with density of states (10 atoms, 4×4×4 k-mesh, 9×9×9 k-mesh for the density of states): 39 s on 16 vCPUs (Intel Xeon)."]}}